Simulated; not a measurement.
{"formula": "Ni3Ge2", "space_group": "Pmma", "property": "plasma frequency and Fermi velocity", "method": {"name": "r²SCAN", "program": "The DFT code and BoltzTraP2 26.3.1", "known_error": "In our tests on 28 metals, its plasma frequencies missed the measured ones by 13% in the median and were mostly too high, most of all in the magnets Fe and FeSn, at 1.7 and 2.6 times the measured."}, "notes": ["BoltzTraP2 interpolated the bands from 693 irreducible k-points. The sums over the Fermi surface are at 300 K, without spin–orbit coupling. The plasma frequency is Drude's, unscreened. All electrons are taken to have one mean free path λ, which isn't calculated. Correlations that make electrons heavier are left out."], "caution": "The crystal's structure or ground state is in some doubt; see the notes after the results.", "structure": {"cell": {"a": 4.941, "b": 3.787, "c": 6.688}, "sites": [["Ni", "2a", 0, 0, 0], ["Ni", "2d", 0, 0.5, 0.5], ["Ni", "2e", 0.25, 0, 0.3291], ["Ge", "2e", 0.25, 0, 0.6796], ["Ge", "2f", 0.25, 0.5, 0.129]], "relaxed_in": "r²SCAN", "starting_structure": "a calculated one from the Open Quantum Materials Database"}, "values": {"plasma_frequency_eV": 4.07, "rms_fermi_velocity_1e5_m_per_s": 3.91, "resistivity_times_mean_free_path_1e-16_ohm_m2": 13.1, "lowest_plasma_frequency_eV": 2.82, "highest_plasma_frequency_eV": 5.16, "resistivity_times_mean_free_path_along_best_axis_1e-16_ohm_m2": 9.07, "resistivity_times_mean_free_path_along_worst_axis_1e-16_ohm_m2": 22.8}, "ground_state": {"method": "r²SCAN", "program": "dft", "energy_above_hull_meV_per_atom": 10, "magnetic_order": "none"}, "notes_on_the_results": {"notes": ["The plasma frequency is 5.16 eV along b, 3.89 along a and 2.82 along c, with a root mean square of 4.07.", "The resistivity times λ is 9.07 × 10⁻¹⁶ Ω m² along b, 13.3 along a and 22.8 along c, with a harmonic mean of 13.1.", "The remaining notes are on the crystal's structure and ground state.", "The crystal lies 10 meV per atom above another structure of this formula, one built by analogy with a form of Ni₃Sn₂, in space group Pnma."]}, "run_times": {"this_property": ["r²SCAN single point with band energies (10 atoms, 360 k-points, bands at 108 k-points): 22 s on 4 vCPUs (AMD EPYC).", "r²SCAN single point with band energies, 4 runs (10 atoms, 360 k-points): from 12 s (bands at 280 k-points) to 17 s (bands at 693 k-points) on 16 vCPUs (AMD EPYC), summing to 58 s.", "BoltzTraP2, band interpolation and Boltzmann transport, 3 runs (10 atoms, 8 bands): from 8 s (108 irreducible k-points) to 10 s (693 irreducible k-points) on 4 vCPUs (AMD EPYC), summing to 28 s.", "Together these used 19 vCPU-minutes."]}}